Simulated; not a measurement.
{"formula": "Bi4Si3O12", "space_group": "I-43d", "property": "spin–orbit splittings at the band edges", "method": {"name": "r²SCAN with spin–orbit coupling", "program": "dft", "known_error": "In our tests on 11 semiconductors with no atom heavier than tellurium, r²SCAN's split-off energies were typically 5% under the measured ones (in Carrier and Wei, arXiv:cond-mat/0403409), while its gaps are usually too narrow, and its spin splittings have had only one test against measurement (Sakano et al., arXiv:1205.3005)."}, "notes": ["The bands, and so the gap, were made self-consistent with spin–orbit coupling, with no atom moved.", "Coordinates of k are in the reciprocal axes of the conventional cell.", "The remaining notes are on the crystal's structure and ground state.", "With spin–orbit coupling a gap in r²SCAN is usually too narrow, so it needn't be nearer the real one than the gap without."], "caution": "The crystal's structure or ground state is in some doubt; see the notes after the results.", "values": {"r²SCAN_gap_without_the_coupling_eV": 4.57, "r²SCAN_gap_with_the_coupling_eV": 3.96, "valence_top_at": "near k = (0.98, 0, 0)", "conduction_bottom_at": "near k = (0.79, 0.2, 0.2)", "valence_spin_splitting_meV": 0, "conduction_spin_splitting_meV": 39}, "measured": ["Measured: optical gap 4.35 eV (single crystal, transmission cut-off wavelength)."], "structure": {"cell": {"a": 10.311}, "sites": [["Bi", "16c", 0.0839, 0.0839, 0.0839], ["Si", "12a", 0.375, 0, 0.25], ["O", "48e", 0.038, 0.1179, 0.6903]], "relaxed_in": "r²SCAN", "starting_structure": "a measured one from the Crystallography Open Database"}, "ground_state": {"method": "r²SCAN", "program": "dft", "energy_above_hull_meV_per_atom": 0, "magnetic_order": "none"}, "notes_on_the_results": {"notes": ["Without the coupling, neither edge is a threefold level that lies clear of the other bands, so no split-off energy is given.", "Spins at the valence edge: the band's two branches lie within 1 meV of each other. At H the level is fourfold, or nearly, so no one Rashba coefficient describes it.", "Spins at the conduction edge: the band's two branches lie 39 meV apart. The edge is a valley away from the k-points at which time reversal makes them meet, so it has no Rashba coefficient. Of such points the band comes nearest to the edge at N, 99 meV higher, near which its branches part by 2αk, with α of 0.45 eV Å along [1 1 0] and next to nothing across it.", "The remaining notes are on the crystal's structure and ground state.", "The ground state's band edges weren't searched for again with spin–orbit coupling, so its gap with that may be too wide.", "Without spin–orbit coupling, a wide gap in r²SCAN of an oxide of Bi is typically within about 10% of the measured edge of absorption."]}, "run_times": {"this_property": ["r²SCAN+SOC single point with band energies (38 atoms, 3×3×3 k-mesh, with a search for the band edges): 15 min on 16 vCPUs (AMD EPYC)."]}}